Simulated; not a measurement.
{"formula": "MgAg2In", "space_group": "P4/mmm", "property": "relaxed structure and formation energy", "method": {"name": "r²SCAN", "program": "dft", "known_error": "On alloys and other crystals with few anions or none in our tests, it missed measured formation enthalpies by 0.05 eV per atom and volumes by 1.5% on average. Its competing phases and elements may have used any of our builds. Put on one zero, their energies agreed within 0.13 meV per atom in nine of ten, but about one magnetic run in fifty ended in another state."}, "notes": ["The hull is built from a list of measured and predicted phases of these elements, in the same method. Most of those were relaxed by a learned potential and then loosely by DFT, which in a few left the potential's cell as it was.", "In our tests the cohesive energies of 22 transition metals missed by 0.4 eV per atom on average, and a compound carries its elements' errors in proportion.", "The states at the Fermi level are averaged over about 0.1 eV.", "The formation energy is relative to hcp Mg, fcc Ag and tetragonal In."], "structure": {"cell": {"a": 3.428, "c": 6.472}, "sites": [["Mg", "1a", 0, 0, 0], ["Ag", "2h", 0.5, 0.5, 0.233], ["In", "1b", 0, 0, 0.5]], "relaxed_in": "r²SCAN", "before_relaxation": {"source": "a calculated one from the Alexandria database", "space_group": "P2/m", "cell": {"a": 3.351, "b": 3.593, "c": 6.524, "beta": 90.7}, "sites": [["Mg", "1a", 0, 0, 0], ["Ag", "2n", 0.4951, 0.5, 0.7681], ["In", "1c", 0, 0, 0.5]]}}, "values": {"formation_energy_eV_per_atom": -0.128, "energy_above_hull_meV_per_atom": 30, "cohesive_energy_eV_per_atom": 2.59, "band_gap_eV": 0.0, "states_at_fermi_level_per_eV_per_atom": 0.26, "unenhanced_sommerfeld_coefficient_mJ_per_K2_per_mol_of_atoms": 0.62, "density_g_per_cm3": 7.75, "volume_Å3_per_atom": 19.02, "magnetic_order": "none", "dimensions_of_bonding": 3, "is_polar": false, "nearest_neighbours_Å": {"Mg–Ag": 2.86, "Ag–In": 2.98}, "neighbours": {"Mg": "8 Ag at 2.86 Å and 2 In at 3.24 Å", "Ag": "4 Mg at 2.86 Å, 4 In at 2.98 Å and 6 Ag (1 at 3.02, 4 at 3.43 and 1 at 3.46 Å)", "In": "8 Ag at 2.98 Å, 2 Mg at 3.24 Å and 4 In at 3.43 Å"}, "shortest_distances_of_other_pairs_Å": {"Mg–Mg": 3.43}, "lowest_mixture_of_other_formulas": [{"formula": "Mg2Ag3In", "space_group": "P-3m1", "share_of_atoms": 0.5, "formation_energy_eV_per_atom": -0.178, "structure_is_by_analogy": true}, {"formula": "Mg3Ag7In2", "space_group": "I4/mmm", "share_of_atoms": 0.333, "formation_energy_eV_per_atom": -0.15, "structure_is_from": "Alexandria"}, {"formula": "AgIn2", "space_group": "Fm-3m", "share_of_atoms": 0.167, "formation_energy_eV_per_atom": -0.066, "structure_is_by_analogy": true}], "energy_above_that_mixture_meV_per_atom": 22}, "notes_on_the_results": {"notes": ["DFT reaches this structure both by itself and after a learned potential has taken the relaxation's first steps. No distortion of lower symmetry was looked for, except any that an order of spins or orbitals brings, so the crystal may be unstable against one.", "The crystal's relaxation began in space group P2/m with 4 atoms in the primitive cell, and ended within 0.03 Å of the higher symmetry of space group P4/mmm.", "The crystal lies 30 meV per atom above another structure of this formula, one from the Materials Project in space group Fm-3m. That structure has a formation energy of −0.159 eV per atom and 18.7 Å³ per atom, and is listed with 4 atoms in its primitive cell. On its own mesh of k-points, that structure's gap is zero in r²SCAN. The Materials Project or the COD lists a sample in that space group.", "The AgIn₂ in the mixture lies 19 meV per atom below a measured form, which is in space group I4/mcm (COD 1509415).", "No lower state came from starting with parallel spins."]}, "run_times": {"relaxation_and_ground_state": ["The learned potential PET-MAD, first guess at the structure, which DFT may not use (4 atoms): 21 s on 4 vCPUs (AMD EPYC).", "r²SCAN single point, 5 runs (4 atoms): from 6 s (120 k-points, spin-polarised) to 11 s (400 k-points, spin-polarised, light settings) on 4 vCPUs, summing to 38 s.", "r²SCAN relaxation, 2 runs (4 atoms): 7 s (504 k-points, 11 steps) and 12 s (2,744 k-points, 5 steps) on 16 vCPUs (AMD EPYC).", "r²SCAN relaxation (4 atoms, 180 k-points, 4 steps): 11 s on 4 vCPUs (AMD EPYC).", "r²SCAN single point with band energies (4 atoms, 576 k-points, bands at 270 k-points): 8 s on 4 vCPUs (Intel Xeon).", "Together these used 10 vCPU-minutes."]}}